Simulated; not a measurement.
{"formula": "BaYb2CuO5", "space_group": "Pnma", "property": "band gap", "method": {"name": "HSE06, without phonons or spin–orbit coupling", "program": "dft", "known_error": "In our tests on 44 magnetic insulators of 3d metals, HSE06 missed the measured gap, mostly an edge of absorption, by 0.7 eV on average, and was usually too wide."}, "notes": ["HSE06 can hold up moments and open a false gap in a compound of more than divalent copper that is really a metal.", "Excitations within a partly filled d shell can absorb light far below this gap.", "Spin–orbit coupling, which is left out, splits a partly filled f shell, and may change this gap markedly.", "Coordinates of k are in the reciprocal axes of the conventional cell.", "The remaining notes are on the crystal's structure and ground state.", "r²SCAN binds trivalent Yb too weakly, by about 0.6 eV for each Yb atom beyond its usual error, and divalent YbCl₂ by 0.4, in our tests against measurement. It also puts Yb's filled 4f levels too high, which narrows the gap of a compound of divalent Yb or closes it.", "r²SCAN can choose the wrong magnetic order, or give one to a crystal that really has none."], "caution": "Some of these results are doubtful; see the notes after them.", "structure": {"cell": {"a": 12.027, "b": 5.596, "c": 7.081}, "sites": [["Ba", "4c", 0.0959, 0.25, 0.0689], ["Yb", "4c", 0.213, 0.25, 0.6152], ["Yb", "4c", 0.4264, 0.25, 0.8961], ["Cu", "4c", 0.3391, 0.25, 0.2819], ["O", "4c", 0.399, 0.25, 0.5837], ["O", "8d", 0.0682, 0.5052, 0.663], ["O", "8d", 0.2284, 0.0035, 0.3575]], "relaxed_in": "r²SCAN", "starting_structure": "a measured one from the Crystallography Open Database"}, "values": {"band_gap_eV": 3.11, "gap_type": "indirect", "valence_top_at": "Γ", "conduction_bottom_at": "zone-boundary point k = (0, 0.5, 0.5)", "least_direct_gap_eV": 3.62, "least_direct_gap_at": "zone-boundary point k = (0, 0.5, 0.5)", "band_gap_with_spin_orbit_eV": null}, "ground_state": {"method": "r²SCAN", "program": "dft", "energy_above_hull_meV_per_atom": 0, "band_gap_eV": 0.3, "band_gap_with_spin_orbit_eV": 0.32, "magnetic_order": "antiferromagnetic", "kind_of_order_is_decided_in_this_method": false}, "notes_on_the_results": {"notes": ["The moments change markedly in HSE06: one on Yb is 0.99 μB and has turned over, against 0.92 μB in r²SCAN.", "HSE06 with spin–orbit coupling isn't set up here for magnets. The change that the coupling makes in r²SCAN would leave a gap of 3.13 eV, but what it does to this partly filled shell there needn't hold in HSE06.", "The remaining notes are on the crystal's structure and ground state.", "The magnetic order is undecided, since the lowest states are too close to rank with confidence.", "The ground state's band edges weren't searched for again with spin–orbit coupling, so its gap with that may be too wide."]}, "run_times": {"this_property": ["HSE06 single point with band energies, with its SCF unconverged, 2 runs (36 atoms, 18 k-points, bands at 6 k-points, spin-polarised): 3.9 to 9.0 min each on 32 vCPUs (Intel Xeon).", "PBEsol+U single point (36 atoms, 8 k-points, spin-polarised): 4.1 min on 4 vCPUs (Intel Xeon).", "PBEsol+U single point (36 atoms, 8 k-points, spin-polarised): 6.6 min on 16 vCPUs (Intel Xeon).", "PBEsol+U search for the lowest filling of the orbitals (36 atoms, 8 k-points, spin-polarised, light settings): 6.5 min on 4 vCPUs (Intel Xeon).", "HSE06 single point with band energies (36 atoms, 18 k-points, bands at 6 k-points, spin-polarised): 21 min on 32 vCPUs (Intel Xeon).", "Together these used 21 vCPU-hours."]}}